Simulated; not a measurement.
{"formula": "Ba(BF4)2", "space_group": "C2/m", "property": "effective masses", "method": {"name": "r²SCAN without spin–orbit coupling or phonons, as the bare bands' conductivity masses, averaged over each edge's carriers at 300 K", "program": "The DFT code and BoltzTraP2 26.3.1"}, "notes": ["A carrier's mass is the harmonic mean over directions.", "The distance to the next band is the least at one k-point, among the states within 0.1 eV of the edge.", "Values are capped at 50 mₑ. A heavier mass is only rough, and the interpolation's noise can make it far too light.", "Coordinates of k are in the reciprocal axes of the conventional cell.", "The remaining notes are on the crystal's structure and ground state.", "The gap of a halide in r²SCAN is typically 25 to 35% too narrow, by our tests."], "caution": "Some of these results are doubtful; see the notes after them.", "values": {"electron_mass_mₑ": 1.0, "electron_masses_by_direction_mₑ": {"at 6° from c": 0.63, "along b": 1.4, "at 6° from the normal to the bc plane": 1.5}, "electron_density_of_states_mass_mₑ": 1.0, "effective_density_of_conduction_states_at_300_K_per_cm3": 2.7e+19, "conduction_bottom_at": "Γ", "distance_to_the_next_conduction_band_eV": 0.7, "hole_mass_mₑ": 17, "hole_masses_by_direction_mₑ": {"along b": 8.9, "at 5° from a": 18, "at 5° from the normal to the ab plane": "over 50"}, "hole_density_of_states_mass_mₑ": 17, "effective_density_of_valence_states_at_300_K_per_cm3": 1.8e+21, "valence_top_at": "zone-boundary point k = (0, 0, 0.5)", "distance_to_the_next_valence_band_eV": 0.02}, "structure": {"cell": {"a": 12.536, "b": 5.024, "c": 4.749, "beta": 112.01}, "sites": [["Ba", "2a", 0, 0, 0], ["B", "4i", 0.348, 0, 0.2876], ["F", "4i", 0.2292, 0, 0.1423], ["F", "4i", 0.4003, 0, 0.0691], ["F", "8j", 0.1153, 0.2711, 0.5342]], "relaxed_in": "r²SCAN", "starting_structure": "a measured one from the Crystallography Open Database"}, "ground_state": {"method": "r²SCAN", "program": "dft", "energy_above_hull_meV_per_atom": 0, "magnetic_order": "none"}, "notes_on_the_results": {"notes": ["Holes, whose edge lies at the zone-boundary point k = (0, 0, 0.5): 8.90 mₑ along b, 18.2 at 5° from a and 89 at 5° from the normal to the ab plane, with a harmonic mean of 16.8. Their density-of-states mass, with all bands and valleys, is 17.0 mₑ. At the edge's own wavevector, the next band lies 0.14 eV lower. Among the states within 0.1 eV of the edge, that vertical distance falls to about 0.02 eV."], "on_the_method": {"known_error": "We have no test on bands as narrow as its holes', whose masses depend strongly on the functional, and whose real carriers often hop as small polarons, while in our tests the electrons' masses of 12 semiconductors were 8% off HSE06's."}}, "run_times": {"this_property": ["r²SCAN single point with band energies, 2 runs (11 atoms, 64 k-points): 3 s (bands at 1 k-point) and 7 s (bands at 114 k-points) on 4 vCPUs (AMD EPYC).", "r²SCAN single point with band energies, 4 runs (11 atoms, 64 k-points): from 7 s (bands at 240 k-points) to 11 s (bands at 299 k-points) on 16 vCPUs, summing to 34 s.", "BoltzTraP2, band interpolation and Boltzmann transport (11 atoms, 7 bands, 613 irreducible k-points): 12 s on 4 vCPUs (Intel Xeon).", "Together these used 11 vCPU-minutes."]}}